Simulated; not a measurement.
{"formula": "Tl2WCl6", "space_group": "I4/mmm", "property": "effective masses", "method": {"name": "r²SCAN+U+rVV10 without spin–orbit coupling or phonons, as the bare bands' conductivity masses, averaged over each edge's carriers at 300 K", "program": "The DFT code and BoltzTraP2 26.3.1", "known_error": "We have no test on magnets, whose masses depend strongly on the functional and the U."}, "notes": ["A carrier's mass is the harmonic mean over directions.", "The distance to the next band is the least at one k-point, among the states within 0.1 eV of the edge.", "Spin–orbit coupling on its heavy atoms can change the masses markedly.", "Spin–orbit coupling splits a degenerate valence top, and can make the holes' density-of-states mass lighter.", "The moments are held in their order, which a real crystal may have lost at 300 K. Another order, even of nearly the same energy, can halve or double a heavy mass.", "These masses can depend strongly on the U, and with the same U two codes differed by a quarter in one of our tests. Real carriers in such a crystal may hop as small polarons, which are left out.", "The remaining notes are on the crystal's structure and ground state.", "The magnetic orders were compared without spin–orbit coupling, which is strong on W, and can change which is lowest.", "r²SCAN+U+rVV10 can choose the wrong magnetic order, or give one to a crystal that really has none.", "With a U, an order of the d orbitals can distort a crystal far more than it really does."], "caution": "The crystal's structure or ground state is in some doubt; see the notes after the results.", "values": {"electron_mass_mₑ": 1.6, "electron_masses_by_direction_mₑ": {"in the ab plane": 1.1, "along c": 41}, "electron_density_of_states_mass_mₑ": 2.1, "effective_density_of_conduction_states_at_300_K_per_cm3": 7.4e+19, "distance_to_the_next_conduction_band_of_its_spin_eV": 0.97, "hole_mass_mₑ": 2.5, "hole_masses_by_direction_mₑ": {"in the ab plane": 1.8, "along c": 14}, "hole_density_of_states_mass_mₑ": 4.2, "effective_density_of_valence_states_at_300_K_per_cm3": 2.1e+20, "distance_to_the_next_valence_band_of_its_spin_eV": 0.0}, "structure": {"cell": {"a": 6.8, "c": 10.164}, "sites": [["Tl", "4d", 0, 0.5, 0.25], ["W", "2a", 0, 0, 0], ["Cl", "4e", 0, 0, 0.239], ["Cl", "8h", 0.2467, 0.2467, 0]], "relaxed_in": "r²SCAN+U+rVV10 (U = 3 eV on W)", "starting_structure": "a calculated one from the Materials Project"}, "ground_state": {"method": "r²SCAN+U+rVV10", "program": "dft", "energy_above_hull_meV_per_atom": 0, "magnetic_order": "antiferromagnetic"}, "notes_on_the_results": {"notes": ["Two bands of one spin meet at the valence top.", "The magnetic cell is twice as large as the crystal's primitive cell. That folds the bands, so the next band can be the same one, brought from another wavevector.", "The remaining notes are on the crystal's structure and ground state.", "The crystal's relaxation began in space group Fm-3m with 9 atoms in the primitive cell, and didn't keep that symmetry.", "The gap in r²SCAN+U+rVV10 may be too narrow, but a U on Mo or W can also open a gap in a crystal that is really a metal."]}, "run_times": {"this_property": ["r²SCAN+U+rVV10 single point with band energies, 5 runs (18 atoms, 108 k-points, spin-polarised): from 22 s (bands at 39 k-points) to 68 s (bands at 320 k-points) on 16 vCPUs (AMD EPYC), summing to 4.1 min.", "BoltzTraP2, band interpolation and Boltzmann transport (18 atoms, 6 bands, 531 irreducible k-points): 4 s on 4 vCPUs (AMD EPYC).", "Together these used 65 vCPU-minutes."]}}